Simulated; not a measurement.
{"formula": "Ge2ON2", "space_group": "Cmc2_1", "property": "Seebeck coefficient against doping and temperature", "of": {"carriers": "electrons"}, "method": {"name": "Boltzmann equation at a constant relaxation time, on HSE06's bands with spin–orbit coupling, as our own script fitted them to its levels and r²SCAN's", "program": "Our DFT code and BoltzTraP2 26.3.1"}, "notes": ["BoltzTraP2 interpolated the bands from 169 k-points that symmetry leaves distinct, and misses further points near the edges by about 1 meV.", "Each mass is that of one parabolic band with as many electrons and the same conductivity or Seebeck coefficient.", "The values without an axis are for grains of all orientations side by side.", "While one sign of carrier conducts, the coefficient depends on how the relaxation time changes with energy, and not on its length. The second set of values has scattering in proportion to the density of states, which in doped crystals missed measurements by more, nearly always falling short, and sometimes had the wrong sign.", "The highest power factor is sought among the dopings of 10¹⁷ to 10²¹ per cm³ that give the coefficient the carriers' own sign, and leave the Fermi level within 0.5 eV of the gap.", "Doping only moves the Fermi level in the static crystal's bands, which is crude at 10²¹ per cm³. Phonon drag and polarons are left out, and whether the crystal can be so doped or so heated isn't calculated.", "The remaining notes are on the crystal's structure and ground state.", "The gap in r²SCAN is typically 20 to 30% too narrow, by our tests."], "caution": "Some of these results are doubtful; see the notes after them.", "values": {"net_doping_per_cm3": [1e+18, 1e+19, 1e+20, 1e+21], "seebeck_coefficient_microvolt_per_K": {"300 K": [-350, -166, -47, null], "600 K": [-440, -248, -90, null], "900 K": [-494, -299, -126, null]}, "seebeck_coefficient_with_scattering_by_density_of_states_microvolt_per_K": {"300 K": [-301, -126, -27, null], "600 K": [-391, -201, -56, null], "900 K": [-443, -249, -84, null]}, "seebeck_coefficient_by_axis_microvolt_per_K": {"a": {"300 K": [-350, -166, -47, null], "600 K": [-441, -248, -90, null], "900 K": [-494, -299, -126, null]}, "b": {"300 K": [-350, -166, -47, null], "600 K": [-441, -248, -90, null], "900 K": [-495, -299, -126, null]}, "c": {"300 K": [-350, -165, -47, null], "600 K": [-440, -247, -89, null], "900 K": [-494, -298, -125, null]}}, "conductivity_over_relaxation_time_1e18_per_ohm_m_s": {"300 K": [0.085, 0.84, 7.7, null], "600 K": [0.082, 0.81, 7.6, null], "900 K": [0.079, 0.78, 7.4, null]}, "conductivity_over_relaxation_time_by_axis_1e18_per_ohm_m_s": {"a": {"300 K": [0.079, 0.78, 7.2, null], "600 K": [0.076, 0.75, 7.1, null], "900 K": [0.073, 0.73, 6.9, null]}, "b": {"300 K": [0.079, 0.78, 7.3, null], "600 K": [0.077, 0.76, 7.1, null], "900 K": [0.074, 0.74, 7.0, null]}, "c": {"300 K": [0.096, 0.95, 8.7, null], "600 K": [0.092, 0.92, 8.6, null], "900 K": [0.089, 0.89, 8.4, null]}}, "fermi_level_above_the_conduction_band_bottom_eV": {"300 K": [-0.04, 0.04, 0.23, null], "600 K": [-0.13, 0.0, 0.21, null], "900 K": [-0.25, -0.06, 0.2, null]}, "conductivity_mass_in_electron_masses": {"300 K": [0.33, 0.34, 0.36, null], "600 K": [0.35, 0.35, 0.37, null], "900 K": [0.36, 0.36, 0.38, null]}, "seebeck_mass_in_electron_masses": {"300 K": [0.33, 0.33, 0.34, null], "600 K": [0.33, 0.33, 0.34, null], "900 K": [0.34, 0.34, 0.34, null]}, "highest_power_factor_over_relaxation_time_1e10_W_per_m_K2_s": {"300 K": 2.4, "600 K": 6.6, "900 K": 12}, "doping_at_that_power_factor_per_cm3": {"300 K": 2e+19, "600 K": 5e+19, "900 K": 8e+19}, "seebeck_coefficient_at_that_power_factor_microvolt_per_K": {"300 K": -129, "600 K": -134, "900 K": -138}, "gap_of_these_bands_eV": 4.43}, "structure": {"cell": {"a": 9.33, "b": 5.775, "c": 5.124}, "sites": [["Ge", "8b", 0.1751, 0.1542, 0], ["O", "4a", 0, 0.2404, 0.0817], ["N", "8b", 0.2083, 0.1283, 0.6508]], "relaxed_in": "r²SCAN", "starting_structure": "a measured one from the Crystallography Open Database"}, "ground_state": {"method": "r²SCAN", "program": "our DFT code", "energy_above_hull_meV_per_atom": 4, "magnetic_order": "none"}, "notes_on_the_results": {"notes": ["The bands are r²SCAN's, corrected by a fit to HSE06's own levels at 48 k-points. Near the edges the fit misses a point that is left out of it by about 2 meV, on average.", "The bands have a gap of 4.43 eV, against a gap of 3.39 eV in r²SCAN with spin–orbit coupling.", "Within 0.3 eV of their bottom, the conduction bands have minima at Γ (one valley).", "A null Seebeck coefficient at one doping is where the Fermi level would lie over 0.5 eV beyond the gap, which wasn't calculated.", "The remaining notes are on the crystal's structure and ground state.", "Only estimates put some other structures of this formula higher, so one may still be lower. They rest partly on a stored DFT result in VASP's r²SCAN, shifted by a fit to the scale of our DFT code's r²SCAN, and partly on structures that a learned potential relaxed, and DFT didn't."], "on_the_method": {"known_error": "In our only tests with gaps over 1 eV in r²SCAN, on three oxides and TiCoSb, whose gaps reach 2.2 eV, it fell short of all 14 measured coefficients, typically by a third."}}, "run_times": {"this_property": ["Our DFT code, r²SCAN+SOC single point with band energies, 4 runs (10 atoms, 72 k-points): from 11 s (bands at 12 k-points) to 26 s (bands at 99 k-points) on 16 vCPUs (AMD EPYC), summing to 74 s.", "Our DFT code, r²SCAN+SOC single point with band energies (10 atoms, 72 k-points, bands at 4 k-points): 18 s on 4 vCPUs (AMD EPYC).", "Gaussian-process model of a hybrid's correction to the bands, 3 runs: 2 s each on 4 vCPUs (Intel Xeon), summing to 6 s.", "Our DFT code, HSE06+SOC single point with band energies, 2 runs (10 atoms, 36 k-points, light settings): 1.8 min (bands at 16 k-points) and 2.0 min (bands at 20 k-points) on 16 vCPUs (AMD EPYC).", "BoltzTraP2, band interpolation and Boltzmann transport (10 atoms, 12 bands, 169 irreducible k-points): 7 s on 4 vCPUs (Intel Xeon).", "BoltzTraP2, band interpolation and search for valleys (10 atoms, 12 bands, 169 irreducible k-points): 3 s on 4 vCPUs (Intel Xeon).", "Together these used 82 vCPU-minutes."]}}